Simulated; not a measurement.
{"formula": "MnTi(PO4)2", "space_group": "P2_1/m", "property": "Bader charges", "method": {"name": "r²SCAN+U (U = 1.7 eV on Mn and 1.4 eV on Ti), with Bader's analysis of the density", "program": "our DFT code", "known_error": "In our tests on over 100 crystals, our DFT code's and VASP's mean charges of an element differed by 0.01 e in the median, and by about 0.3 e at most, in perchlorates, where our DFT code's match a calculation with all the electrons."}, "notes": ["Sites are numbered by element in the order of the structure's list, and are given only where an element's atoms differ by 0.05 e or more.", "A Bader charge is not an oxidation state: in a salt it's usually smaller, and in an alloy it also counts how the atoms share the space.", "Our own script averages the atoms' charges, and gives any maximum of the density on a bond between two like atoms of a non-metal or metalloid to those atoms.", "The remaining notes are on the crystal's structure and ground state.", "In our tests on oxides of divalent Mn or Ni, the gap in r²SCAN with a U was mostly too narrow, by up to 1.8 eV.", "r²SCAN+U can choose the wrong magnetic order, or give one to a crystal that really has none."], "values": {"mean_charges_e": {"Mn": 1.63, "Ti": 2.44, "P": 3.88, "O": -1.48}, "charges_of_unlike_sites_e": {"O1": -1.45, "O2": -1.53, "O3": -1.42, "O4": -1.54, "O5": -1.47, "O6": -1.47}, "mean_basin_volumes_Å3": {"Mn": 10.3, "Ti": 7.2, "P": 2.8, "O": 15.3}}, "structure": {"cell": {"a": 4.931, "b": 5.931, "c": 9.993, "beta": 90.42}, "sites": [["Mn", "2e", 0.0437, 0.25, 0.2731], ["Ti", "2e", 0.4571, 0.25, 0.7786], ["P", "2e", 0.5683, 0.25, 0.0918], ["P", "2e", 0.8761, 0.25, 0.6027], ["O", "2e", 0.1739, 0.25, 0.6489], ["O", "2e", 0.2664, 0.25, 0.1024], ["O", "2e", 0.6524, 0.25, 0.9428], ["O", "2e", 0.8527, 0.25, 0.4542], ["O", "4f", 0.2797, 0.5537, 0.3266], ["O", "4f", 0.2952, 0.5441, 0.8364]], "relaxed_in": "r²SCAN+U (U = 1.7 eV on Mn and 1.4 eV on Ti)", "starting_structure": "a calculated one from the Materials Project"}, "ground_state": {"method": "r²SCAN+U", "program": "our DFT code", "energy_above_hull_meV_per_atom": 29, "magnetic_order": "antiferromagnetic"}, "notes_on_the_results": {"notes": ["The remaining notes are on the crystal's structure and ground state.", "Another structure of this formula, one from the Materials Project in space group R3, lies 15 meV per atom below the crystal."]}, "run_times": {"this_property": ["Our DFT code, r²SCAN+U single point with Bader charges (48 atoms, 64 k-points, spin-polarised): 2.3 min on 16 vCPUs (AMD EPYC)."]}}